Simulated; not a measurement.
{"formula": "Na3Mg2NpS6", "space_group": "C2/m", "property": "orbital make-up of the electronic states", "method": {"name": "r²SCAN, with Löwdin's projections of the states", "program": "our DFT code", "known_error": "In our tests on 61 crystals, our DFT code and VASP agreed within 0.05 eV on a centre and 1 point on a share nine times in ten, but another choice of orbitals often changes a share by 10 to 60% of itself, and typically moves a centre by 0.1 eV, or by 0.3 for an early metal's d and 0.7 for a metal's p."}, "notes": ["Our DFT code projects the states on free atoms' orbitals, made orthogonal by Löwdin's method, and our own script averages over energy, so counts and shares are approximate.", "A shell's centre is the mean energy of the middle 80% of its filled states, over all its element's atoms, and its marks are the means around their 10% and 90% points. Its count includes its share of the bonds, so a formally empty shell has one too.", "Energies are from the valence-band top, and states are counted down to −12 eV, or −17 for Np 6d and S 3p. A shell may have gaps between its marks, so its centre is a mean and needn't be a level. Weight in a distant band can pull a mark far out, and the centre too.", "In reality the 5f states of Np are much changed by spin–orbit coupling and by correlation, which are left out, so their figures are only a rough guide.", "The shares of the highest filled and the lowest empty state are means over any states that are degenerate with them. Those within 0.3 eV can differ, since a flatter band nearby can outweigh that state.", "The rest of the states lies in shells that aren't named, such as most elements' outer s, or in no orbital, as between the atoms. Most metals' empty p shells aren't projected on, so their neighbours' counts and shares take in part of that weight.", "The d shell of Np is wide enough to take in part of the neighbours' states, so its weight in the filled states can be too high.", "The remaining notes are on the crystal's structure and ground state.", "A partly filled 5f shell has several states in r²SCAN, and a calculation can end in one that is up to 0.1 eV per atom above the lowest, with another gap and another ranking of the magnetic orders.", "The ground state's moments on neptunium are the spins alone, without the orbital moments that spin–orbit coupling brings. The real moments on neptunium, and their order, may be quite different, or they may vanish.", "r²SCAN puts the filled 5f levels of neptunium too high and the empty ones too low, so the real gap may be much wider than r²SCAN's.", "With spin–orbit coupling a gap in r²SCAN is usually too narrow, so it needn't be nearer the real one than the gap without.", "r²SCAN can choose the wrong magnetic order, or give one to a crystal that really has none."], "structure": {"cell": {"a": 6.574, "b": 11.393, "c": 6.968, "beta": 108.3}, "sites": [["Na", "2a", 0, 0, 0], ["Na", "4g", 0, 0.3321, 0], ["Mg", "4h", 0, 0.1667, 0.5], ["Np", "2d", 0, 0.5, 0.5], ["S", "4i", 0.2422, 0, 0.7201], ["S", "8j", 0.2393, 0.3342, 0.7208]], "relaxed_in": "r²SCAN", "starting_structure": "a calculated one from the Alexandria database"}, "values": {"filled_shells": {"Np 6d": {"electrons_per_atom": 2.6, "centre_eV": null, "lower_mark_eV": null, "upper_mark_eV": -1.7}, "Np 5f": {"electrons_per_atom": 3.9, "centre_eV": -0.97, "lower_mark_eV": -2.1, "upper_mark_eV": -0.1}, "S 3p": {"electrons_per_atom": 5.0, "centre_eV": -1.9, "lower_mark_eV": -3.4, "upper_mark_eV": -0.8}}, "shares_within_0.3_eV_of_the_valence_band_top_percent": {"Np 5f": 69, "S 3p": 28, "the rest": 2}, "shares_within_0.3_eV_of_the_conduction_band_bottom_percent": {"Np 5f": 62, "S 3p": 33, "the rest": 4}, "shares_of_the_highest_filled_state_percent": {"Np 5f": 68, "S 3p": 30, "the rest": 2}, "shares_of_the_lowest_empty_state_percent": {"Np 5f": 64, "S 3p": 30, "the rest": 6}}, "ground_state": {"method": "r²SCAN", "program": "our DFT code", "energy_above_hull_meV_per_atom": 19, "magnetic_order": "antiferromagnetic"}, "notes_on_the_results": {"notes": ["Part of Np 6d lies far down, among the s bands, which pull its lower mark down to −11.8 eV, and can pull its centre too, which comes out at −4.57 eV, so neither is given as a value."]}, "run_times": {"this_property": ["Our DFT code, r²SCAN single point with density of states (24 atoms, 80 k-points, 441-point k-mesh for the density of states, spin-polarised): 53 s on 16 vCPUs (AMD EPYC)."]}}